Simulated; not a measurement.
{"formula": "CoNi4Rh2Ir", "space_group": "P2/m", "property": "magnetic ground state among collinear orders", "method": {"name": "r²SCAN", "program": "dft", "known_error": "On metals of V to Ni other than oxides and halides in our tests, it told rightly whether a magnet has a net moment or is an antiferromagnet in 82 of 96, made strong magnets' net moments 14% too large on average, and gave moments to 13 of 22 that have no magnetic order. Its competing phases and elements may have used any of our builds. Put on one zero, their energies agreed within 0.13 meV per atom in nine of ten, but about one magnetic run in fifty ended in another state."}, "notes": ["The moments are spins alone, and a site's is that within a sphere whose radius is about 0.4 of its atom's shortest bond.", "A label such as Ni1 counts that element's sites, in the structure's order.", "The values with spin–orbit coupling rest on a further run, with no atom moved and the spins started along c. All the others leave it out.", "Moments that are too large can reverse the polarisation's sign, as they do in iron.", "r²SCAN puts the magnetic metals Cr, Fe and Co too low in energy beside many of their compounds, so one that has been made can seem unstable, most of all where that element is among its competing phases.", "In our tests r²SCAN made most magnetic metals' net moments too large, a few by over half. A weak moment can be several times too large, and even a large one may not be real."], "caution": "Some of these results are doubtful; see the notes after them.", "values": {"magnetic_order": "ferromagnetic", "kind_of_order_is_decided_in_this_method": true, "net_moment_μB_per_formula_unit": 7.1, "magnetisation_T": 0.85, "site_moments_μB": {"Co": 1.99, "Ni1": 0.87, "Ni2": 0.98, "Rh1": 0.57, "Rh2": 0.65, "Ir": 0.63}, "spin_polarisation_at_fermi_level_percent": -48, "with_spin_orbit": {"sizes_of_spin_moments_μB": {"Co": 1.99, "Ni": {"from": 0.87, "to": 0.98}, "Rh": 0.6, "Ir": 0.6}, "net_spin_moment_μB_per_formula_unit": 7.05}, "without_it_on_the_same_k_points": {"sizes_of_spin_moments_μB": {"Co": 2.0, "Ni": {"from": 0.88, "to": 0.98}, "Rh": 0.6, "Ir": 0.65}, "net_spin_moment_μB_per_formula_unit": 7.15}, "list_of_orders": [{"order": "parallel spins", "energy_meV_per_magnetic_atom": 0}, {"order": "spins opposed in none of the Co–Ni2 pairs at 2.52 Å, none of the Ni1–Ni2 pairs at 2.55 Å, none at 2.62 Å and 1/3 of the Ni1–Ni1 pairs at 4.46 Å (no moment on Rh)", "energy_meV_per_magnetic_atom": 42}, {"order": "spins opposed in none of the Co–Ni2 pairs at 2.52 Å, none of the Ni1–Ni2 pairs at 2.55 Å, all at 2.62 Å and 2/3 of the Ni1–Ni1 pairs at 4.46 Å (0.7 μB on Ni and no moment on Rh)", "energy_meV_per_magnetic_atom": 67}, {"order": "spins opposed in all of the Co–Ni2 pairs at 2.52 Å, none of the Ni1–Ni2 pairs at 2.55 Å, none of the Ni1–Rh2 pairs at 2.59 Å, none of the Ni1–Ni2 pairs at 2.62 Å and none of the Ni1–Ni1 pairs at 4.46 Å", "energy_meV_per_magnetic_atom": 84}]}, "structure": {"cell": {"a": 4.468, "b": 2.6, "c": 8.484, "beta": 100.56}, "sites": [["Co", "1a", 0, 0, 0], ["Ni", "2m", 0.2493, 0, 0.7523], ["Ni", "2n", 0.2417, 0.5, 0.2456], ["Rh", "1f", 0, 0.5, 0.5], ["Rh", "1g", 0.5, 0, 0.5], ["Ir", "1e", 0.5, 0.5, 0]], "relaxed_in": "r²SCAN", "starting_structure": "a calculated one from the Alexandria database"}, "ground_state": {"method": "r²SCAN", "program": "dft", "energy_above_hull_meV_per_atom": 52}, "notes_on_the_results": {"notes": ["By their coarse meshes of k-points, the list's energies can be several meV off.", "The polarisation is averaged over about 0.1 eV, and is negative since it favours the minority spin.", "This is the lowest state found from 34 collinear starts. The list's distances and energies, per Co or Ni atom, are from rougher runs with fewer k-points, on the structure relaxed from parallel spins. With the two compared states relaxed and with the full k-points, the best other state (spins opposed in none of the Co–Ni2 pairs at 2.52 Å, none of Ni1–Ni2 at 2.55 Å, half of Ni1–Rh2 at 2.59 Å, none of Ni1–Ni2 at 2.62 Å and 1/3 of Ni1–Ni1 at 4.46 Å) lies 40 meV per Co or Ni atom higher. The list leaves out further states, from +79 up."]}}